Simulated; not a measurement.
{"formula": "Tl2Mg2US6", "space_group": "C2/m", "property": "Bader charges", "method": {"name": "r²SCAN+rVV10, with Bader's analysis of the density", "program": "our DFT code", "known_error": "In our tests on over 100 crystals, our DFT code's and VASP's mean charges of an element differed by 0.01 e in the median, and by about 0.3 e at most, in perchlorates, where our DFT code's match a calculation with all the electrons."}, "notes": ["A Bader charge is not an oxidation state: in a salt it's usually smaller, and in an alloy it also counts how the atoms share the space.", "Our own script averages the atoms' charges, and gives any maximum of the density on a bond between two like atoms of a non-metal or metalloid to those atoms.", "The values leave out spin–orbit coupling.", "The remaining notes are on the crystal's structure and ground state.", "Without spin–orbit coupling, a narrow gap in r²SCAN+rVV10 of a compound of Sb, Te, Hg or Tl can be too wide as well as too narrow.", "With spin–orbit coupling a gap in r²SCAN+rVV10 is usually too narrow, so it needn't be nearer the real one than the gap without."], "values": {"mean_charges_e": {"Tl": 0.65, "Mg": 1.7, "U": 2.18, "S": -1.15}, "mean_basin_volumes_Å3": {"Tl": 29.9, "Mg": 5.8, "U": 17.1, "S": 29.7}}, "structure": {"cell": {"a": 6.452, "b": 11.254, "c": 7.817, "beta": 106.53}, "sites": [["Tl", "4g", 0, 0.1682, 0], ["Mg", "4h", 0, 0.3314, 0.5], ["U", "2c", 0, 0, 0.5], ["S", "4i", 0.2608, 0, 0.3068], ["S", "8j", 0.229, 0.1625, 0.6924]], "relaxed_in": "r²SCAN+rVV10", "starting_structure": "a calculated one from the Alexandria database"}, "ground_state": {"method": "r²SCAN+rVV10", "program": "our DFT code", "energy_above_hull_meV_per_atom": 46, "magnetic_order": "none"}, "run_times": {"this_property": ["Our DFT code, r²SCAN+rVV10 single point with Bader charges (11 atoms, 180 k-points): 11 s on 16 vCPUs (AMD EPYC)."]}}